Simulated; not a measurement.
{"formula": "Li3SmSb2", "space_group": "P-3m1", "property": "point defect", "of": {"defect": "interstitial Sb"}, "method": {"name": "HSE06 supercell at one k-point, with the atoms held where r²SCAN left them after a search in PBEsol, and corrected for its size", "program": "VASP 6.6.1, with our DFT code for the band gap and the permittivities, and pydefect 0.10.1 for the correction", "known_error": "This sort of defect wasn't checked systematically, but donors' levels deeper than 0.1 eV were 0.3 eV from measured ones on average, and anion vacancies' 0.5 eV; those tests had no host whose gap r²SCAN closes."}, "notes": ["Charges from −1 to −3 were calculated, in a supercell of 54 atoms whose images lie 10.7 Å apart. There, at one mean-value k-point, away from Γ, VASP relaxed ten defect structures with PBEsol, and then, with r²SCAN, the best at each charge that the defect held. A relaxation stops, often at its first step in the second functional, once it is predicted to gain under 4 meV more in the first or 8 meV in the second, and that gain is counted. One that runs out of steps may have up to 50 meV left. The size correction (after Kumagai and Oba) uses a static permittivity of 26 to 29 by axis, from our DFT code's perturbation theory with r²SCAN. That functional gives this crystal next to no gap, so the permittivity is a rough one, from a coarse k-mesh that avoids the points of high symmetry, and with the response to a field in HSE06.", "The remaining notes are on the crystal's structure and ground state.", "Sm is calculated as trivalent, with its 4f electrons held in the core, so their moment and levels are left out. Its PAW file is pslibrary's, regenerated with an added f projector that was set by agreement with VASP.", "The ground state's values with spin–orbit coupling are our DFT code's without it, plus the changes that VASP finds in r²SCAN, since our DFT code can't add it with our PAW files that hold 4f electrons in the core."], "caution": "Some of these results are doubtful; see the notes after them.", "values": {"stable_charges": [0, -1], "further_charges_may_be_stable": true, "transition_levels": [{"charges": "0/-1", "above_valence_band_eV": 0.0, "below_conduction_band_eV": 0.07, "kind": "shallow acceptor"}]}, "structure": {"cell": {"a": 4.567, "c": 7.279}, "sites": [["Li", "1a", 0, 0, 0], ["Li", "2d", "1/3", "2/3", 0.1463], ["Sm", "1b", 0, 0, 0.5], ["Sb", "2d", "1/3", "2/3", 0.7526]], "relaxed_in": "r²SCAN", "starting_structure": "a calculated one from the Materials Project"}, "ground_state": {"method": "r²SCAN", "program": "our DFT code", "energy_above_hull_meV_per_atom": 0, "magnetic_order_without_4f_moments": "none"}, "notes_on_the_results": {"notes": ["VASP then ran HSE06 on one of the defect's structures and on the perfect cell, with the atoms held. Those are the states that were stable in r²SCAN or might become so, and the hybrid hasn't tested any other charge. The valence-band top is the perfect cell's highest level, moved by r²SCAN's step from its k-point to the true top, and the gap of 0.1 eV is HSE06's by our DFT code. Spin–orbit coupling is left out, and may narrow that gap by up to a few tenths of an eV. The 4f electrons of Sm are held in the core, so any band edge, level or trapping that they would bring is left out.", "As the Fermi level rises through the gap, the defect's charge goes from 0 to −1. (0/−1) is shallow: no supercell had that charge, and a hydrogen-like model with a calculated band mass of 0.23 free-electron masses binds it by under 0.01 eV. No positive state was found to be stable in the gap.", "Counting from the valence-band top, the study from r²SCAN's energies, in the same gap, has (0/−1) shallow, under 0.01 eV from the valence-band top by a hydrogen-like model.", "At a charge of −1, it has 2 Li at 2.81 to 2.86 Å, 2 Sb at 2.81 to 2.92 Å and 4 Sm at 2.85 to 3.93 Å, and one Sb atom has moved 0.7 Å away from it.", "No run was made at a charge of 0, so a deeper state there isn't ruled out. No run was made at a positive charge, since the search stops where PBEsol shows no level of the defect's own for more holes, so such a state isn't ruled out.", "Only its likeliest places were calculated, so a lower one may have been missed. With so narrow a gap in r²SCAN the bands are far from parabolic, so the band mass is rough, and so is a shallow level's depth. Only the nearest neighbours are listed, so longer bonds may be left out.", "A shallow level's depth isn't the hybrid's own, since the model takes its mass and permittivity from the study in r²SCAN. The level (0/−1) lies so near the conduction-band bottom that the charge −1 may not be stable.", "In r²SCAN the crystal's bands meet or nearly do, so its step to the valence-band top is rough.", "The remaining notes are on the crystal's structure and ground state.", "The ground state's bands, in r²SCAN, touch or overlap only slightly, and that functional can close a real gap."]}, "run_times": {"this_property": ["Our DFT code, r²SCAN single point, 2 runs (6 atoms): 6 s (100 k-points) and 9 s (320 k-points) on 4 vCPUs (Intel Xeon).", "Our DFT code, HSE06 single point (6 atoms, 144 k-points): 17 s on 16 vCPUs (AMD EPYC).", "Our DFT code, r²SCAN single point with band energies (6 atoms, 196 k-points, bands at 4 k-points): 7 s on 4 vCPUs (Intel Xeon).", "Our DFT code, r²SCAN DFPT permittivity and Born charges with their ground state, stopped by an error (6 atoms, 75 k-points): 41 s on 16 vCPUs (Intel Xeon).", "Our DFT code, HSE06 DFPT permittivity and Born charges with their ground state (6 atoms, 75 k-points): 8.2 min on 16 vCPUs (AMD EPYC).", "Our DFT code, r²SCAN DFPT Γ-point phonons with their ground state (6 atoms, 75 k-points): 5.8 min on 4 vCPUs (Intel Xeon).", "pydefect, finite-size charge corrections, 14 runs: 2 to 3 s each on 4 vCPUs, summing to 35 s.", "Its runs, timed or not, include those on the perfect crystal, and the semilocal search for the defect's structures."]}}